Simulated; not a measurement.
{"material": "amorphous As₂₉Ge₁₀In₉Se₅₂", "family": "infrared chalcogenide glasses", "design": {"base": "Se", "second": "In", "second_percent": 9, "third": "Ge", "third_percent": 10, "fourth": "As", "fourth_percent": 29}, "nominal_atomic_percent": {"As": 29.0, "Ge": 10.0, "In": 9.0, "Se": 52.0}, "method": "One cell of this glass, which learned potentials quenched from the melt and DFT then relaxed. One cell's values scatter about the glass's. The melts were cooled under a load, which was chosen to bring six trial glasses near their measured densities. So fast a quench leaves more disorder than a real glass has, and the composition may really crystallise or unmix. VASP then calculated the cells in r²SCAN+rVV10 at one k-point, without spin. A cell counts as relaxed if no force is over 0.15 eV/Å. A learned potential proposes how the ions follow a strain or a field, and directions in which it slides are pinned. That can leave one cell's modulus a fifth too high. The moduli are Voigt's averages, an upper bound. Neighbours are counted within 0.4 Å of the sum of their covalent radii but not across four-membered rings, and their means are over the atoms. The mean bond length averages each kind of bond's median. The formation energy is from the elements' crystals and molecules, whose runs had their own cutoff and k-meshes, with no correction. The electrons' responses are plain r²SCAN's. The spectrum is of independent electrons on a finer mesh, with the empty bands raised by HSE06's shift. Tauc's line is fitted where α is 100,000 to 400,000 per cm. The index is at 1550 nm, from that spectrum alone. The index leaves out the defects' absorption, below the Tauc gap or under 0.25 eV in r²SCAN. A nearly gapless cell's index can be a fifth from the others'.", "check_against_measurements": {"summary": "Against measurements on chalcogenide films and glasses, this method's mean error, and its root-mean-square error in a change, were: density 3% low and 4% (32 cases, and 1 with no value); Young's modulus 14% low and 20% (32 cases); index 7% high and 11% (18 cases); dielectric constant κ 4% high and 24% (8 cases, and 2 with no value); Tauc gap 22% low and 29% (27 cases). Over amorphous materials of all sorts, they were 1% high and 2% for 50 bond lengths, and 1% high and 13% for 53 coordination numbers. Between like materials the Tauc gap did no better than predicting no change. There were too few cases to judge dielectric constant κ. No formation energy or thermal conductivity was compared.", "properties": {"density": {"bar": "met", "least_change_taken_as_resolved": "10%"}, "Young's modulus": {"bar": "missed, with an error in a change of 20%, against a bar of 13% and 44% for predicting no change", "least_change_taken_as_resolved": "22%"}, "refractive index": {"bar": "missed, with an error in a change of 11%, against a bar of 3.5% and 22% for predicting no change", "least_change_taken_as_resolved": "13%"}, "mean bond length": {"bar": "missed, with an error in a change of 2.7% among films, against a bar of 2% and 22% for predicting no change", "least_change_taken_as_resolved": "4%"}, "mean coordination number": {"bar": "missed, with an error in a change of 13% (15% among films), against a bar of 10% and 69% for predicting no change", "least_change_taken_as_resolved": "17%"}}, "failed": {"Tauc gap, between like materials": "an error in a change of 29%, against a bar of 9% and 24% for predicting no change"}}, "atoms_in_the_cell": {"As": 29, "Ge": 10, "In": 9, "Se": 52}, "density_g_per_cm3": 4.705, "youngs_modulus_gpa": 22.191, "mean_coordination": 2.88, "mean_bond_length_angstrom": 2.507, "formation_energy_ev_per_atom": -0.175, "refractive_index": 2.875, "tauc_gap_ev": 1.466, "bulk_modulus_gpa": 17.934, "shear_modulus_gpa": 8.576, "hse06_gap_between_levels_at_gamma_ev": 0.348, "failures": ["It gave no response to a field. Its gap in r²SCAN is under 0.25 eV, which is too narrow for a finite field."], "structure_from_the_learned_potential": {"cubic_cell_side_angstrom": 14.076, "positions_angstrom": {"As": [[9.904, 3.359, 10.64], [10.948, 1.308, 5.451], [7.473, 11.934, 9.266], [0.963, 2.549, 11.155], [14.034, 4.363, 3.674], [0.208, 4.588, 9.944], [7.172, 0.144, 8.353], [2.367, 3.612, 3.952], [6.202, 0.779, 10.627], [2.11, 3.915, 6.407], [3.223, 6.138, 6.351], [1.407, 1.358, 3.985], [3.09, 6.544, 2.9], [0.954, 11.819, 10.749], [11.132, 9.263, 8.705], [11.468, 6.523, 6.276], [11.588, 3.761, 12.459], [9.022, 7.208, 2.514], [9.744, 6.217, 0.325], [12.569, 12.126, 11.194], [11.301, 6.538, 3.16], [4.557, 3.58, 12.338], [0.405, 0.632, 6.15], [5.201, 4.136, 1.699], [12.251, 9.654, 10.953], [13.143, 12.182, 5.207], [10.918, 13.041, 4.489], [5.312, 5.517, 13.681], [2.201, 5.97, 10.595]], "Ge": [[3.218, 6.507, 0.411], [4.587, 9.461, 12.395], [10.784, 12.712, 7.811], [10.166, 13.211, 0.905], [1.064, 9.706, 3.983], [13.238, 11.759, 13.553], [5.337, 4.917, 6.851], [4.596, 1.809, 1.195], [10.514, 9.693, 0.225], [2.262, 3.24, 13.137]], "In": [[4.968, 8.28, 9.247], [3.529, 0.871, 8.166], [8.816, 4.205, 5.189], [8.245, 7.166, 7.546], [7.752, 1.09, 2.592], [4.175, 10.283, 1.748], [8.042, 2.151, 13.202], [3.398, 13.108, 4.068], [4.647, 9.527, 5.317]], "Se": [[5.749, 10.836, 13.914], [8.107, 4.387, 11.89], [9.45, 11.989, 6.009], [6.624, 5.568, 4.968], [6.182, 0.504, 0.01], [12.902, 9.506, 0.183], [10.018, 4.908, 7.429], [2.678, 8.729, 13.758], [12.521, 13.09, 1.359], [12.723, 5.614, 11.433], [4.912, 8.085, 3.067], [5.331, 13.268, 7.223], [13.47, 2.118, 2.946], [5.48, 11.522, 3.875], [9.477, 8.068, 12.942], [8.51, 1.572, 5.212], [6.305, 9.273, 7.234], [10.032, 1.51, 0.838], [1.871, 11.464, 2.475], [9.799, 8.182, 5.74], [10.957, 1.004, 7.81], [12.965, 1.823, 12.002], [12.977, 11.812, 7.567], [3.845, 0.461, 10.691], [0.966, 1.516, 8.276], [4.974, 1.136, 3.472], [2.136, 13.052, 6.358], [1.275, 5.183, 0.02], [2.352, 1.403, 0.602], [9.774, 11.687, 13.192], [12.825, 9.954, 4.296], [3.772, 4.228, 10.167], [10.687, 4.241, 3.364], [1.479, 12.108, 13.109], [9.539, 9.534, 2.381], [8.421, 12.646, 2.417], [12.093, 6.365, 0.882], [6.846, 12.694, 11.451], [9.293, 8.136, 9.725], [5.137, 2.577, 6.828], [0.509, 9.468, 10.403], [7.512, 3.66, 1.771], [6.432, 5.73, 8.775], [13.8, 4.328, 6.08], [5.862, 7.652, 11.607], [2.563, 7.178, 8.451], [2.17, 9.568, 6.037], [9.438, 1.088, 11.168], [9.839, 11.968, 9.811], [0.975, 7.699, 2.73], [3.872, 10.449, 10.396], [12.704, 7.493, 8.082]]}}, "structure_relaxed_by_dft": {"cubic_cell_side_angstrom": 14.157, "positions_angstrom": {"As": [[9.738, 3.628, 10.633], [10.976, 1.158, 5.295], [7.492, 12.11, 9.366], [0.992, 2.65, 11.156], [0.074, 4.464, 3.909], [0.324, 4.714, 9.955], [7.15, 0.213, 8.389], [2.425, 3.573, 4.282], [6.157, 0.863, 10.675], [2.1, 3.921, 6.723], [3.261, 6.133, 6.445], [1.409, 1.321, 4.102], [3.091, 6.556, 2.861], [0.974, 11.892, 10.879], [11.249, 9.271, 8.891], [11.573, 6.501, 6.353], [11.644, 3.953, 12.315], [9.216, 7.194, 2.514], [9.972, 6.135, 0.307], [12.661, 12.198, 11.364], [11.506, 6.566, 3.206], [4.544, 3.604, 12.465], [0.351, 0.494, 6.202], [5.218, 4.173, 1.742], [12.396, 9.709, 11.152], [13.153, 12.231, 5.178], [10.862, 12.926, 4.448], [5.334, 5.526, 13.778], [2.271, 6.109, 10.683]], "Ge": [[3.239, 6.567, 0.371], [4.605, 9.604, 12.449], [10.787, 12.772, 7.813], [10.195, 13.254, 0.826], [1.11, 9.767, 3.987], [13.353, 11.808, 13.689], [5.357, 4.899, 7.003], [4.569, 1.857, 1.222], [10.591, 9.687, 0.176], [2.226, 3.307, 13.222]], "In": [[5.086, 8.314, 9.346], [3.436, 0.744, 8.24], [8.956, 4.117, 5.247], [8.172, 7.088, 7.383], [7.757, 1.071, 2.512], [4.224, 10.31, 1.766], [8.055, 2.251, 13.276], [3.49, 13.129, 4.169], [4.686, 9.479, 5.344]], "Se": [[5.636, 11.103, 13.954], [8.06, 4.575, 12.043], [9.426, 11.976, 6.068], [6.792, 5.613, 5.18], [6.193, 0.585, 0.013], [12.991, 9.52, 0.18], [10.147, 4.88, 7.507], [2.728, 8.821, 13.854], [12.55, 13.145, 1.364], [12.82, 5.794, 11.366], [4.956, 8.055, 3.048], [5.326, 13.356, 7.264], [13.603, 2.281, 3.099], [5.542, 11.506, 3.918], [9.694, 7.959, 12.968], [8.52, 1.502, 5.143], [6.398, 9.276, 7.262], [10.074, 1.486, 0.756], [1.928, 11.552, 2.523], [9.909, 8.056, 5.662], [11.023, 0.984, 7.667], [12.925, 2.004, 11.709], [12.974, 11.841, 7.546], [3.816, 0.459, 10.789], [0.87, 1.423, 8.346], [4.99, 1.1, 3.467], [2.1, 13.004, 6.398], [1.259, 5.324, 14.019], [2.294, 1.516, 0.674], [9.862, 11.677, 13.192], [12.939, 9.962, 4.321], [3.789, 4.297, 10.281], [10.769, 4.274, 3.373], [1.511, 12.177, 13.231], [9.501, 9.56, 2.267], [8.424, 12.697, 2.294], [12.307, 6.306, 0.935], [6.942, 12.912, 11.571], [9.293, 8.202, 9.612], [5.069, 2.569, 6.922], [0.551, 9.527, 10.511], [7.539, 3.673, 1.742], [6.476, 5.76, 8.919], [13.877, 4.342, 6.312], [5.98, 7.828, 11.754], [2.653, 7.278, 8.519], [2.193, 9.528, 6.047], [9.39, 1.335, 11.092], [9.886, 12.128, 9.862], [1.013, 7.814, 2.649], [3.873, 10.492, 10.406], [12.751, 7.512, 8.234]]}}, "run_times": ["melt and quench on a learned NEP in LAMMPS, and an anneal on PET-MAD-S 1.6, 6 runs (100 atoms): 841 to 880 s each on 4 vCPUs (AMD EPYC).", "r²SCAN+rVV10 relaxation in VASP, 6 runs (100 atoms): 454 to 1,321 s each on 16 vCPUs (AMD EPYC, Intel Xeon).", "r²SCAN response to a field in VASP, with no result: 120 s on 16 vCPUs (AMD EPYC).", "r²SCAN+rVV10 elastic constants in VASP, 5 runs (100 atoms): 554 to 837 s each on 16 vCPUs (AMD EPYC, Intel Xeon).", "HSE06 levels in VASP, 4 runs (100 atoms): 233 to 394 s each on 16 vCPUs (AMD EPYC).", "r²SCAN optical spectrum in VASP, 4 runs (100 atoms): 419 to 993 s each on 16 vCPUs (AMD EPYC).", "r²SCAN response to a field in VASP, 3 runs (100 atoms): 995 to 1,564 s each on 16 vCPUs (Intel Xeon).", "r²SCAN+rVV10 force constants in VASP, 3 runs (100 atoms): 438 to 940 s each on 16 vCPUs (AMD EPYC, Intel Xeon).", "r²SCAN+rVV10 elastic constants in VASP, with no result: 1,696 s on 16 vCPUs (AMD EPYC)."]}